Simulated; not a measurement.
{"step": "Sc(N(CH3)2)3* → Sc(N(CH3)2)2* + N(CH3)2*", "face": "Al₃Sc(111)", "about": "Part of a network of reactions for the thermal atomic layer deposition of Al3Sc on itself. The slab was cut from the crystal at rev-vdW-DF2's lattice (a = 4.094 Å), and is 7.3 Å thick, with its lowest 50% of atoms held and Al and Sc outermost. In rev-vdW-DF2 it had the lowest surface energy of 9 endings of 5 low-index faces that aren't polar, each in its smallest cell, at chemical potentials midway between those of the film's equilibria with its two neighbouring solids. In rev-vdW-DF2's tests of this slab with Cl, CO and an adatom, a finer k-mesh than the energies' moved an energy of adsorption by up to 0.03 eV (2.3%), a wider cell (where the site was the same) by 0.04 eV (2.8%), and more held layers by 0.11 eV (7.6%), where the percentages are of those energies' mean size.", "method": "Plane-wave PAW DFT in our DFT code. rev-vdW-DF2 made the structures and vibrations, from starts that learned potentials proposed, and r²SCAN+rVV10, optB88-vdW and RPBE are single points on those structures. optB88-vdW is close kin to rev-vdW-DF2, so their agreement shows little, and RPBE has no dispersion, so it binds large fragments too weakly. A star marks what is adsorbed. Each fragment is alone in its cell on a clean face, where a film that grows is crowded and rough. Energies are electronic, with no zero-point energy unless they say so. The slab is Al84Sc28, with its lowest 56 atoms held, in a cell of 2.03 nm² by 25 Å, with a dipole correction. Its k-mesh is 2×2 shifted for structures and 2×2 shifted for energies, which are extrapolated from a Gaussian smearing of 0.2 eV. Each energy had a search for lower electronic states. rev-vdW-DF2's also tested for a magnet, and the other methods have spin only where it found one. Wavenumbers are with the slab held still, so by the reduced mass the stretch of a bond to one of its atoms is too low, by up to about half where that atom is much the lighter. Reactants and products are each at their lowest found, and apart, from runs that aren't among those timed here. For a metal complex that any cycle doses, a whole silane, H2, O2, O3 and N2O, that is only among the forms in which it lands from the gas. Free molecules and solids were relaxed in rev-vdW-DF2 too, in cells and meshes of their own, and each method has one cutoff for them and the slab. Atoms count as bonded within 1.22 times the sum of their covalent radii plus 0.1 Å, and hollows of different stacking aren't told apart.", "search": "The learned potential PET-MAD began 18 scans and 40 guesses with the bonds half made, and refined the lowest, which it also tried at 24 other places. Another learned potential climbed from 32 copies of the lowest tops. DFT tried 4 of the lowest paths, and a lower one may exist. Moves between sites and conformers are taken to be faster than the step. One calculator jumped between all these structures, which is the likely cause of any warning on its trajectory's energy.", "known_errors": ["Against 15 barriers of small molecules on Ru, Rh, Ir and NiAl, derived from measurements (three are those of functionals that match molecular beams, one of them RPBE), the mean absolute error was 0.41 eV (46% of the mean size) in rev-vdW-DF2, 0.50 (55%) in r²SCAN+rVV10, 0.35 (39%) in optB88-vdW and 0.16 (18%) in RPBE. On average rev-vdW-DF2 put the 7 from the gas 0.56 eV (77%) too low, the 5 splittings on the surface 0.29 eV (31%) too low and the 3 recombinations 0.28 eV (22%) too high. In rev-vdW-DF2, 29 differences between them of over 0.2 eV (0.87 on average) were 58% off, and 86% had the right sign. So rev-vdW-DF2 missed our pass mark (0.2 eV and 25%, with differences under 50% off and 85% right in sign). RPBE met it. Trends between faces are barely tested. No measured case had a halogen, a precursor or a large ligand, or was on Mo or a silicide.", "In all 26 whole reactions that were checked against tabulated enthalpies (of metal halides, carbonyls and RuO₄), all four methods put the way from the gaseous precursor to the film too far uphill, by a mean 1.6 to 1.9 eV a molecule (47% to 57% of the mean size). Their spread doesn't show this error, and how it's shared among the steps is unknown.", "A random 162 steps were searched again on PET-MAD alone, about three times as hard and from another seed. In rev-vdW-DF2 its top was over 0.1 eV lower (about 14% of a typical barrier) in 24, and that much higher in 11. Only 10 of the lower ones were converged saddles that lead to the products, and those were at most 0.5 eV lower.", "As a test of the program alone, VASP made r²SCAN+rVV10 single points on the same structures for 1099 steps of smaller fragments without spin. Its barriers differed from our DFT code's by a mean 0.004 eV (0.6% of their mean size), and by at most 0.03."], "outcome": "The top is a saddle that was converged on DFT's forces, with a negative curvature along its mode. DFT relaxations from its two sides gave the structures before and after it. Those could stop at 0.05 eV/Å, so either may be a shelf and no true minimum.", "top_above_the_reactants_eV": {"rev-vdW-DF2": 0.74, "r²SCAN+rVV10": 0.74, "optB88-vdW": 0.82, "RPBE": 0.48, "range": "0.34 eV, 49% of their mean size (0.08 eV without RPBE)"}, "top_above_the_free_molecule_eV": {"rev-vdW-DF2": -2.01, "r²SCAN+rVV10": -2.19, "optB88-vdW": -2.11, "RPBE": -0.27, "range": "1.92 eV, 117% of their mean size (0.18 eV without RPBE)", "signs": "agree"}, "reaction_energy_eV": {"rev-vdW-DF2": 0.18, "r²SCAN+rVV10": 0.12, "optB88-vdW": 0.27, "RPBE": 0.24, "range": "0.15 eV, 74% of their mean size (0.15 eV without RPBE)", "signs": "agree"}, "rates": {"about": "By transition-state theory, at kT/h over the highest in free energy of the top and the two sides, with no tunnelling, diffusion or count of equivalent paths. Where two fragments meet, a constant is per site, and is to be multiplied by both coverages. The adsorbate's atoms vibrate harmonically on a rigid slab, with imaginary modes and those under 50 cm⁻¹ raised to that, which understates the entropy of what is loosely bound.", "°C": [200, 300, 400], "forward": {"rev-vdW-DF2_zero_point_change_to_the_top_eV": -0.04, "rev-vdW-DF2_prefactor_over_the_top_at_300_°C_per_s": "3.4e+13", "log10_rate_constant_per_s": {"rev-vdW-DF2": [6.0, 7.3, 8.3], "r²SCAN+rVV10": [6.0, 7.3, 8.3], "optB88-vdW": [5.2, 6.6, 7.7], "RPBE": [8.8, 9.6, 10.2], "range": [3.6, 3.0, 2.5], "range_without_RPBE": [0.8, 0.7, 0.6]}}, "backward": {"rev-vdW-DF2_zero_point_change_to_the_top_eV": 0.01, "rev-vdW-DF2_prefactor_over_the_top_at_300_°C_per_s": "5.9e+13", "log10_rate_constant_per_s": {"rev-vdW-DF2": [7.6, 8.7, 9.5], "r²SCAN+rVV10": [7.1, 8.3, 9.1], "optB88-vdW": [7.9, 8.9, 9.7], "RPBE": [11.1, 11.6, 12.0], "range": [4.0, 3.3, 2.9], "range_without_RPBE": [0.8, 0.6, 0.6]}}, "from_the_gas": {"about": "Of an ideal gas that is trapped at every collision, and then either leaves or takes this step, on 15 sites a nm².", "collisions_per_site_and_s_at_10_Pa": [6100.0, 5500.0, 5100.0], "log10_chance_per_collision": {"rev-vdW-DF2": [0.0, 0.0, 0.0], "r²SCAN+rVV10": [0.0, 0.0, 0.0], "optB88-vdW": [0.0, 0.0, 0.0], "RPBE": [-4.1, -4.5, -4.7], "range": [4.1, 4.5, 4.7], "range_without_RPBE": [0.0, 0.0, 0.0]}}}, "in_rev-vdW-DF2": {"apart": {"Sc(N(CH3)2)3*": "Sc to 3 Al and 3 Sc; N to 1 Sc (×3)", "Sc(N(CH3)2)2*": "Sc to 3 Al and 2 Sc; N to 1 Sc (×2)", "N(CH3)2*": "N to 1 Al and 1 Sc"}, "along_the_path": {"before": {"eV_against_the_top_on_the_structures_mesh": -0.54, "parting_Sc1–N24_Å": 2.28, "bonded": "Sc to 3 Al and 1 Sc; N to 1 Sc; N to 1 Al"}, "top": {"eV_against_the_top_on_the_structures_mesh": 0.0, "parting_Sc1–N24_Å": 3.93, "bonded": "Sc to 1 Al and 1 Sc; N to 1 Sc; N to 1 Al and 1 Sc"}, "after": {"eV_against_the_top_on_the_structures_mesh": -0.33, "parting_Sc1–N24_Å": 5.24, "bonded": "Sc to 3 Al and 1 Sc; N to 1 Sc; N to 1 Al and 1 Sc"}}, "at_the_top": {"bonds_to_the_slab_Å": {"Sc1–Al(s)": [2.76], "Sc1–Sc(s)": [3.25], "N15–Sc(s)": [2.39], "N24–Al(s)": [2.02], "N24–Sc(s)": [2.37]}, "own_bonds_Å": {"Sc1–N6": 1.99, "C2–N6": 1.45, "N6–C7": 1.45, "Sc1–N15": 2.11, "C11–N15": 1.47, "N15–C16": 1.48, "C20–N24": 1.47, "N24–C25": 1.48}, "bader_charge_e": -0.5, "bader_charges_e": {"Sc1": 1.65, "C2": 0.34, "N6": -1.17, "C7": 0.33, "C11": 0.3, "N15": -1.21, "C16": 0.27, "C20": 0.26, "N24": -1.35, "C25": 0.29}, "work_function_eV": {"clean": 4.43, "with_it": 3.75}, "d_band_centre_of_the_bonded_atoms_when_clean_eV": 1.96, "largest_move_of_a_slab_atom_Å": 0.29, "wavenumbers_cm-1": "49i 26 40 56 72 77 80 98 110 120 135 143 159 193 195 206 214 237 246 250 262 281 286 291 310 372 383 483 494 541 874 887 930 1009 1019 1041 1055 1058 1059 1080 1085 1107 1108 1111 1138 1185 1193 1226 1352 1380 1386 1402 1403 1405 1406 1410 1412 1420 1421 1427 1436 1437 1439 1452 1453 1458 2705 2838 2846 2848 2853 2859 2865 2880 2892 2898 2905 2919 2924 2932 2941 2944 2947 2978", "structure_Å": "Sc1 0.00 0.00 2.40; C2 -0.18 -0.88 5.29; H3 -0.65 0.11 5.32; H4 -0.93 -1.62 5.64; H5 0.65 -0.88 6.03; N6 0.31 -1.19 3.96; C7 0.99 -2.47 3.90; H8 1.86 -2.50 4.59; H9 1.35 -2.68 2.88; H10 0.32 -3.31 4.18; C11 -1.24 2.80 3.08; H12 -2.11 3.47 2.98; H13 -1.02 2.69 4.16; H14 -0.39 3.31 2.60; N15 -1.49 1.49 2.45; C16 -2.64 0.87 3.14; H17 -2.52 0.92 4.25; H18 -3.59 1.38 2.89; H19 -2.76 -0.18 2.85; C20 2.34 1.80 2.68; H21 1.43 2.11 2.13; H22 2.51 2.58 3.45; H23 2.18 0.84 3.24; N24 3.49 1.70 1.76; C25 4.63 1.36 2.64; H26 4.84 2.19 3.34; H27 5.55 1.19 2.06; H28 4.43 0.45 3.23; Sc(s) -1.70 1.50 0.07; Al(s) 0.55 -0.40 -0.27; Sc(s) 3.77 3.30 0.04; Al(s) 3.20 0.47 0.18"}}, "notes": ["Whatever has over nine atoms other than H is in a wider cell than the rest. Each energy is taken against its own cell's clean slab."], "run_times": ["a search for a fragment's poses with the learned potential PET-MAD (140 atoms): 2,097 s on 16 vCPUs (AMD EPYC).", "a search for a step's saddles with the learned potential PET-MAD (140 atoms): 2,489 s on 16 vCPUs (AMD EPYC).", "rev-vdW-DF2 search for a saddle and its ends in our DFT code, with the learned potential PET-MAD choosing the steps, 2 runs (140 atoms): 962 to 1,369 s each on 16 vCPUs (AMD EPYC).", "rev-vdW-DF2 relaxation of a slab in our DFT code (112 atoms): 53 s on 16 vCPUs (AMD EPYC).", "rev-vdW-DF2 single point on a slab in our DFT code, with a search for lower electronic states, 3 runs (112 to 140 atoms): 30 to 324 s each on 16 vCPUs (AMD EPYC).", "r²SCAN+rVV10 single point on a slab in our DFT code, with a search for lower electronic states, 2 runs (112 to 140 atoms): 126 to 133 s each on 16 vCPUs (AMD EPYC).", "optB88-vdW single point on a slab in our DFT code, with a search for lower electronic states, 2 runs (112 to 140 atoms): 43 to 159 s each on 16 vCPUs (AMD EPYC, Intel Xeon).", "RPBE single point on a slab in our DFT code, with a search for lower electronic states, 2 runs (112 to 140 atoms): 31 to 46 s each on 16 vCPUs (AMD EPYC).", "searches for saddles and their ends with a learned potential, and not DFT (140 atoms): 47 s on one shared H100.", "rev-vdW-DF2 force constants of an adsorbate by finite differences in our DFT code, 5 runs (140 atoms): 588 to 1,521 s each on 16 vCPUs (AMD EPYC)."]}